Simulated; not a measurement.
{"reaction": "[Co(C₂H₇NO)(H₂O)₄]³⁺ + C₂H₇NO ⇌ [Co(C₂H₇NO)₂(H₂O)₂]³⁺ + 2 H₂O", "what": "Binding of C₂H₇NO, to give Co(III) with 2 × ethanolamine, at a net charge of +3", "ligand": {"name": "ethanolamine", "as_a_neutral_molecule": "C₂H₇NO", "SMILES_without_its_movable_protons,_and_with_its_donors_numbered": "[NH2:1]CC[O-:2]"}, "about": "An equilibrium in water at 25 °C and infinite dilution, of the sort that decides what wet etches, cleans and polishes dissolve and keep in solution. A complex here has one central atom, and is given in its lowest form found, with whatever number of bound waters that has. Ions and ligands are crossed to fill series, so many of these species would really precipitate, polymerise or react further, or form too slowly to be seen, and none of that is considered.", "series": ["Binding of C₂H₇NO, to give M(III) with 2 × ethanolamine, at a net charge of +3", "Binding of L, with a charge of 0, to give Co(III) with 2 × L, at a net charge of +3", "Binding of C₂H₇NO, to give Co(III) with n × ethanolamine, at a net charge of +3"], "method": {"solvent": "There are two models of the water, both inside a continuum. The fuller one gives each solute 12 explicit outer waters, beyond any that are bound to its centre. The other has no outer waters. The continuum has no hydrogen bonds, and hydrates small or highly charged ions too weakly, so without outer waters a reaction that neutralises charge is often too favourable by many powers of ten.", "structures": "The learned potential OrbMol-v2, with a cheap continuum and corrections from DFT, searched the number of bound waters, the donors, the protons' places, the shape and the conformation. The lowest forms were then relaxed in B3LYP-D4 by PySCF, in C-PCM water with SMD's radii, with def2-SVP on H to F, def2-TZVP on heavier atoms (less the main groups' f functions), and diffuse functions on N, chalcogens and halogens. They were ranked by their free energy in ωB97M-V, the main method, less 8 kJ/mol for each bound water, which is our estimate of its gain from outer waters. The lowest was given outer waters, as were any close second and any likely form with one or two more bound waters, which may last only among outer ones. The lowest of those was then taken, by that method and the potential's vibrations, or by DFT's own where those were in doubt. It's used in every method. The model with no outer waters uses the form from which that cluster was begun, which needn't be its own lowest. Except under its clusters, a species is described below as it is with no outer waters.", "outer_waters": "The learned potential searched about 250 arrangements of the outer waters on that form, and B3LYP-D4 relaxed the whole of the likeliest cluster in which the solute keeps its protons and ligands. Its vibrations are from one-sided differences of DFT's forces, less the potential's estimate of their anharmonic error. A solute X has the chemical potential of X(H₂O)₁₂, less that of (H₂O)₁₂ at a twelfth of the liquid's concentration. One minimum so stands for the liquid's many arrangements. Bound waters may come off as it relaxes, which leaves more than 12 outer ones, and those further ones are subtracted at water's own chemical potential. The solute's conformation isn't searched again among the waters, so it may keep an inner hydrogen bond that they would really open. A free ligand, or an ion with only water's ligands, usually has the mean of two or three independent searches. Any CCSD(T) value with outer waters is ωB97M-V's, plus what CCSD(T) changes in the reaction without them, in which each proton is for this counted as H₃O⁺ less H₂O. There is none if a species has another form among the waters.", "free_energies": "All methods share the terms for nuclear motion: a rigid rotor with B3LYP-D4's unscaled harmonic vibrations, from differences of its forces, with Grimme's free-rotor entropy for modes under about 100 cm⁻¹. Small imaginary wavenumbers, which waters' nearly free turns often give, count as real. The terms include the spin's multiplicity and the symmetry number, which for a complex and its clusters is that of its donors on the nearest ideal polyhedron, halved if it's chiral and its ligand isn't. A linear complex has the whole molecule's, if that is larger. Other forms, conformers and orbital degeneracy aren't counted. Solutes are at 1 mol/L, and water is the pure liquid.", "stand_ins": "So it searched again, with a closed-shell element standing in for the centre, for the forms of [Co(C₂H₇NO)(H₂O)₄]³⁺, and for the forms of [Co(C₂H₇NO)₂(H₂O)₂]³⁺. DFT relaxed both results with the real element, and the second was taken if it was clearly lower or a new form.", "energies": "Final energies are single points by PySCF, in the def2-TZVPD basis with density fitting, in SMD's continuum of water at 25 °C, with SMD18's radii for Br and I and at least 2 Å for each metal. Elements past Kr have def2's scalar-relativistic core potentials, and there is no other relativity, no spin–orbit coupling and no counterpoise correction. The second continuum is C-PCM, with 1.2 times the van der Waals radii (1.32 Å for H, and at least 2.4 Å for metals) and no surface tensions. The values in a vacuum are on the same structures. There most ions with two or more negative charges don't bind their last electrons, which only the basis holds in. CCSD(T) is a composite estimate of its basis limit in a vacuum, with ωB97M-V's solvation energy added: Hartree–Fock in quadruple zeta, MP2's correlation extrapolated from triple and quadruple zeta (both by PySCF), and Psi4's DLPNO-CCSD(T) less its local MP2 in triple zeta, with its normal cut-offs, but for a tight one on pairs and looser ones on triples. The bases are jun-cc-pV(n+d)Z for H, B to F and Al to Cl, cc-pwCVnZ for the d block, and aug-cc-pwCVnZ less its highest diffuse shell for the heavier p block, with core potentials from Cu on. The d block's outer cores and the heavier p block's d shells are correlated, and other cores are frozen. On 14 small reactions of ours, the local approximation was 0.014 eV (0.6% of their mean size) from canonical CCSD(T) on average, and at most 0.04 eV (3%), and bound every complex a little too weakly.", "water": "With outer waters, a water molecule's chemical potential is the step from (H₂O)₁₂ to (H₂O)₁₃, by the means of about 16 searches of each. Without them, it's that of one molecule in the continuum, at 55.34 mol/L.", "properties": "Charges, spins and Wiberg's bond orders are of ωB97M-V's orbitals in SMD, in intrinsic atomic orbitals that are built on the free atoms' Hartree–Fock orbitals. The frontier levels are that calculation's too, where the lowest empty one is often a diffuse state, and the dipole is about the centre of mass.", "tests": "Of 464 species that were searched again with twice the starts, 13 came out over 14 kJ/mol lower with outer waters, which is 2.5 powers of ten in a constant, and 13 as much higher. The largest fall was 25 kJ/mol. Of 925 searches of outer waters on ions that had several, 1 ended over 25 kJ/mol above their middle one, or the lower of two. Such a stray is left out, but wouldn't be noticed in a complex with a ligand, which nearly always has only one. In 189 reactions with no outer waters, ωB97M-V/def2-QZVPPD was 2.9 kJ/mol from the main method on average (4.2% of their free energies' mean size). In 189 reactions with no outer waters, ωB97M-V by Psi4 was 0.9 kJ/mol from the main method on average (1.3% of their free energies' mean size).", "runs": "The runs below include those on rival forms, whose warnings needn't apply to the forms that are used."}, "results": [{"model": "with 12 outer waters", "equation": "[Co(C₂H₇NO)(H₂O)₄]³⁺ + C₂H₇NO ⇌ [Co(C₂H₇NO)₂(H₂O)₂]³⁺ + 2 H₂O", "known_error": "Against 553 binding constants that were measured, or follow from measured constants, ωB97M-V's values with 12 outer waters were 2.5 powers of ten off on average (50% of their mean size), with a mean error of +1.8. The other methods' average misses were: PBE0-D3(BJ) 3.3, r²SCAN-D4 2.9, CCSD(T) 2.5 (on 131). Between like-charged cases that differ only in the ion or the ligand, the 2741 changes were off by 67% of their measured mean size, and 92% of the 1754 of a power of ten or more had the right sign. Within one oxidation state, the 2708 changes were off by 67% of their measured mean size, and 92% of the 1736 of a power of ten or more had the right sign. The check of ωB97M-V, whose marks were 2 powers of ten, 50% and 85%, was missed. For the 172 with a ligand that we class, like this one, as binding by two donors, the mean error was +2.3, with a standard deviation of 1.8. For the 2 with this ion, the mean error was +4.0. Too few have this case's charges or this ligand to give an error for those.", "scatter": "Independent searches of one solute's outer waters scatter by about 6 kJ/mol, which here is a standard deviation of about 1.5 in the value.", "log₁₀ K of binding": {"ωB97M-V": 12.1, "PBE0-D3(BJ)": 12.6, "r²SCAN-D4": 11.8, "CCSD(T)": 13.9}, "agreement": "The 4 methods agree in sign, and span 2.1, or 17% of ωB97M-V's value. They share the structures and the model of the water, whose errors aren't in that spread."}, {"model": "with no outer waters", "equation": "[Co(C₂H₇NO)(H₂O)₄]³⁺ + C₂H₇NO ⇌ [Co(C₂H₇NO)₂(H₂O)₂]³⁺ + 2 H₂O", "known_error": "Against 553 binding constants that were measured, or follow from measured constants, ωB97M-V's values with no outer waters were 9.3 powers of ten off on average (185% of their mean size), with a mean error of +9.3. The other methods' average misses were: PBE0-D3(BJ) 10.0, r²SCAN-D4 10.1, LC-ωPBE-D3(BJ) 10.4, CCSD(T) 9.1 (on 188). Between like-charged cases that differ only in the ion or the ligand, the 2741 changes were off by 121% of their measured mean size, and 93% of the 1754 of a power of ten or more had the right sign. Within one oxidation state, the 2708 changes were off by 120% of their measured mean size, and 93% of the 1736 of a power of ten or more had the right sign. The check of ωB97M-V, whose marks were 2 powers of ten, 50% and 85%, was missed. For the 172 with a ligand that we class, like this one, as binding by two donors, the mean error was +9.8, with a standard deviation of 4.6. For the 2 with this ion, the mean error was +27.5. Too few have this case's charges or this ligand to give an error for those.", "log₁₀ K of binding": {"ωB97M-V": 15.0, "PBE0-D3(BJ)": 15.8, "r²SCAN-D4": 15.4, "LC-ωPBE-D3(BJ)": 17.4, "CCSD(T)": 16.7}, "agreement": "The 5 methods agree in sign, and span 2.4, or 16% of ωB97M-V's value. They share the structures and the model of the water, whose errors aren't in that spread.", "in_another_continuum": {"ωB97M-V in C-PCM": 18.2}}], "free_energy's_parts_kJ_per_mol": {"ωB97M-V energy in a vacuum": -161.7, "ωB97M-V SMD solvation": 83.3, "B3LYP-D4 nuclear motion, with spin and symmetry": -7.1, "total with no outer waters": -85.5, "ωB97M-V change to the model with outer waters": 16.2, "total with 12 outer waters": -69.3}, "species": [{"species": "[Co(C₂H₇NO)(H₂O)₄]³⁺", "spin": "singlet", "spins_tried": ["singlet", "quintet"], "coordination_number": 6, "shape": "octahedral", "opposite_each_other": ["H₂O and H₂O", "H₂O and alcohol OH of C₂H₇NO", "H₂O and amine N of C₂H₇NO"], "bonds_to_the_centre": [{"donor": "alcohol OH of C₂H₇NO", "B3LYP-D4_lengths_Å": [1.912], "ωB97M-V_bond_orders": [0.36]}, {"donor": "amine N of C₂H₇NO", "B3LYP-D4_lengths_Å": [1.923], "ωB97M-V_bond_orders": [0.54]}, {"donor": "H₂O", "B3LYP-D4_lengths_Å": [1.92, 1.921, 1.922, 1.959], "ωB97M-V_bond_orders": [0.35, 0.34, 0.35, 0.28]}], "ωB97M-V_charges_e": {"Co": 1.46, "C₂H₇NO": 0.65, "H₂O, on average": 0.22}, "the_ligands'_movable_protons_are_on": {"alcohol O, bound to the centre": 1}, "most_positive_proton": {"on": "O", "ωB97M-V_charge_e": 0.459, "B3LYP-D4_bond_length_Å": 0.976}, "ωB97M-V_levels_eV": {"highest filled": -12.173, "lowest empty": -1.293}, "ωB97M-V_dipole_D": 3.64, "ωB97M-V_SMD_solvation_energy_kJ_per_mol": -1922.3, "CCSD_T1_diagnostic": 0.0254, "B3LYP-D4_zero_point_energy_kJ_per_mol": 550.4, "symmetry_number": 1, "searched": {"relaxations by the learned potential": 528, "constitutions ranked by DFT": 31, "forms that DFT began to relax": 23}, "other_forms": [{"form": "[Co(C₂H₇NO)(H₂O)₅]³⁺", "spin": "singlet", "shape": "octahedral", "donors": {"amine N of C₂H₇NO": 1, "H₂O": 5}, "the_ligands'_movable_protons_are_on": {"alcohol O": 1}, "free_energy_above_it_with_no_outer_waters_kJ_per_mol": {"ωB97M-V": 22.2, "PBE0-D3(BJ)": 18.4, "r²SCAN-D4": 16.1, "LC-ωPBE-D3(BJ)": 25.7}}, {"form": "[Co(C₂H₇NO)(H₂O)₅]³⁺", "spin": "quintet", "shape": "octahedral", "donors": {"alcohol O of C₂H₇NO": 1, "H₂O": 5}, "the_ligands'_movable_protons_are_on": {"amine N": 1}, "free_energy_above_it_with_no_outer_waters_kJ_per_mol": {"ωB97M-V": 22.3, "PBE0-D3(BJ)": -20.6, "r²SCAN-D4": 0.5, "LC-ωPBE-D3(BJ)": 20.6}}], "forms_compared_with_outer_waters": {"about": "Each is from its own search, and as DFT left it. Their free energies are by ωB97M-V and the learned potential's vibrations, and are unsure by about 10 kJ/mol. ", "forms": [{"form": "[Co(C₂H₇NO)(H₂O)₄]³⁺", "spin": "singlet", "shape": "octahedral", "donors": {"amine N of C₂H₇NO": 1, "alcohol OH of C₂H₇NO": 1, "H₂O": 4}, "the_ligands'_movable_protons_are_on": {"alcohol O, bound to the centre": 1}, "free_energy_kJ_per_mol": 0}, {"form": "[Co(C₂H₇NO)(H₂O)₅]³⁺", "spin": "singlet", "shape": "octahedral", "donors": {"amine N of C₂H₇NO": 1, "H₂O": 5}, "the_ligands'_movable_protons_are_on": {"alcohol O": 1}, "free_energy_kJ_per_mol": 24}]}, "its_clusters_with_outer_waters": [{"hydrogen_bonds_given_to_the_outer_waters": 10, "hydrogen_bonds_taken_from_them": 0, "ωB97M-V_charge_on_them_e": 0.88, "B3LYP-D4_bonds_to_the_centre_Å": {"alcohol OH of C₂H₇NO": [1.926], "amine N of C₂H₇NO": [1.933], "H₂O": [1.911, 1.916, 1.924, 1.936]}, "ωB97M-V_chemical_potential_less_that_with_no_outer_waters_kJ_per_mol": -95.5}]}, {"species": "C₂H₇NO", "spin": "singlet", "the_ligands'_movable_protons_are_on": {"alcohol O": 1}, "most_positive_proton": {"on": "O", "ωB97M-V_charge_e": 0.397, "B3LYP-D4_bond_length_Å": 0.97}, "ωB97M-V_most_negative_donor's_charge_e": -0.72, "ωB97M-V_levels_eV": {"highest filled": -9.259, "lowest empty": 1.244}, "ωB97M-V_dipole_D": 1.69, "ωB97M-V_SMD_solvation_energy_kJ_per_mol": -39.8, "CCSD_T1_diagnostic": 0.0097, "B3LYP-D4_zero_point_energy_kJ_per_mol": 255.5, "symmetry_number": 1, "searched": {"relaxations by the learned potential": 132, "constitutions ranked by DFT": 2, "forms that DFT began to relax": 4}, "its_clusters_with_outer_waters": [{"hydrogen_bonds_given_to_the_outer_waters": 1, "hydrogen_bonds_taken_from_them": 3, "ωB97M-V_charge_on_them_e": -0.17, "ωB97M-V_chemical_potential_less_that_with_no_outer_waters_kJ_per_mol": 5.1}, {"hydrogen_bonds_given_to_the_outer_waters": 2, "hydrogen_bonds_taken_from_them": 3, "ωB97M-V_charge_on_them_e": -0.16, "ωB97M-V_chemical_potential_less_that_with_no_outer_waters_kJ_per_mol": 7.3}, {"hydrogen_bonds_given_to_the_outer_waters": 1, "hydrogen_bonds_taken_from_them": 2, "ωB97M-V_charge_on_them_e": -0.12, "ωB97M-V_chemical_potential_less_that_with_no_outer_waters_kJ_per_mol": 11.8}]}, {"species": "[Co(C₂H₇NO)₂(H₂O)₂]³⁺", "spin": "singlet", "spins_tried": ["singlet", "quintet"], "coordination_number": 6, "shape": "octahedral", "opposite_each_other": ["H₂O and alcohol OH of C₂H₇NO", "H₂O and amine N of C₂H₇NO", "alcohol OH of C₂H₇NO and amine N of C₂H₇NO"], "bonds_to_the_centre": [{"donor": "alcohol OH of C₂H₇NO", "B3LYP-D4_lengths_Å": [1.92, 1.952], "ωB97M-V_bond_orders": [0.35, 0.28]}, {"donor": "amine N of C₂H₇NO", "B3LYP-D4_lengths_Å": [1.927, 1.928], "ωB97M-V_bond_orders": [0.52, 0.5]}, {"donor": "H₂O", "B3LYP-D4_lengths_Å": [1.927, 1.967], "ωB97M-V_bond_orders": [0.34, 0.27]}], "ωB97M-V_charges_e": {"Co": 1.39, "C₂H₇NO, on average": 0.6, "H₂O, on average": 0.21}, "the_ligands'_movable_protons_are_on": {"alcohol O, bound to the centre": 2}, "most_positive_proton": {"on": "O", "ωB97M-V_charge_e": 0.457, "B3LYP-D4_bond_length_Å": 0.975}, "ωB97M-V_levels_eV": {"highest filled": -11.879, "lowest empty": -0.905}, "ωB97M-V_dipole_D": 1.54, "ωB97M-V_SMD_solvation_energy_kJ_per_mol": -1817.3, "CCSD_T1_diagnostic": 0.0253, "B3LYP-D4_zero_point_energy_kJ_per_mol": 684.9, "symmetry_number": 0.5, "searched": {"relaxations by the learned potential": 660, "constitutions ranked by DFT": 82, "forms that DFT began to relax": 27}, "other_forms": [{"form": "[Co(C₂H₇NO)₂(H₂O)₃]³⁺", "spin": "singlet", "shape": "octahedral", "donors": {"amine N of C₂H₇NO": 2, "alcohol OH of C₂H₇NO": 1, "H₂O": 3}, "the_ligands'_movable_protons_are_on": {"alcohol O, bound to the centre": 1, "alcohol O": 1}, "free_energy_above_it_with_no_outer_waters_kJ_per_mol": {"ωB97M-V": 19.9, "PBE0-D3(BJ)": 17.2, "r²SCAN-D4": 15.9, "LC-ωPBE-D3(BJ)": 25.1}}, {"form": "[Co(C₂H₇NO)₂(H₂O)₃]³⁺", "spin": "singlet", "shape": "octahedral", "donors": {"amine N of C₂H₇NO": 2, "alcohol OH of C₂H₇NO": 1, "H₂O": 3}, "the_ligands'_movable_protons_are_on": {"alcohol O": 1, "alcohol O, bound to the centre": 1}, "free_energy_above_it_with_no_outer_waters_kJ_per_mol": {"ωB97M-V": 27.1, "PBE0-D3(BJ)": 23.8, "r²SCAN-D4": 21.7, "LC-ωPBE-D3(BJ)": 31.9}}, {"form": "[Co(C₂H₇NO)₂(H₂O)₄]³⁺", "spin": "singlet", "shape": "octahedral", "donors": {"amine N of C₂H₇NO": 2, "H₂O": 4}, "the_ligands'_movable_protons_are_on": {"alcohol O": 2}, "free_energy_above_it_with_no_outer_waters_kJ_per_mol": {"ωB97M-V": 41.4, "PBE0-D3(BJ)": 35.2, "r²SCAN-D4": 31.4, "LC-ωPBE-D3(BJ)": 50.1}}, {"form": "[Co(C₂H₇NO)₂(H₂O)₃]³⁺", "spin": "quintet", "shape": "octahedral", "donors": {"alcohol O of C₂H₇NO": 1, "amine N of C₂H₇NO": 1, "alcohol OH of C₂H₇NO": 1, "H₂O": 3}, "the_ligands'_movable_protons_are_on": {"amine N": 1, "alcohol O, bound to the centre": 1}, "free_energy_above_it_with_no_outer_waters_kJ_per_mol": {"ωB97M-V": 59.2, "PBE0-D3(BJ)": 16.7, "r²SCAN-D4": 37.7, "LC-ωPBE-D3(BJ)": 61.0}}], "B3LYP-D4_harmonic_wavenumbers_cm⁻¹": "106 115 140 161 172 195 208 228 243 255 281 301 308 329 362 416 432 460 486 509 512 566 570 600 641 659 701 764 784 813 849 881 887 903 905 991 998 1043 1054 1063 1066 1154 1165 1190 1200 1229 1240 1285 1290 1317 1325 1384 1387 1439 1441 1448 1463 1468 1469 1571 1577 1600 1606 3086 3092 3092 3093 3155 3156 3164 3169 3444 3446 3514 3515 3694 3706 3709 3718 3764 3782", "B3LYP-D4_atoms_Å": "Co 0.000 0.000 0.000; N 0.248 -1.431 1.268; C -0.813 -2.456 1.075; C -1.070 -2.569 -0.409; O -1.243 -1.187 -0.855; H 1.176 -1.828 1.079; H 0.260 -1.097 2.238; H -0.493 -3.420 1.494; H -1.714 -2.119 1.604; H -0.218 -3.009 -0.946; H -1.991 -3.122 -0.633; N -1.448 0.795 0.993; C -1.730 2.150 0.446; C -1.612 2.073 -1.057; O -0.326 1.429 -1.290; H -1.236 0.850 1.995; H -2.269 0.188 0.893; H -2.735 2.477 0.749; H -0.986 2.843 0.860; H -2.405 1.455 -1.503; H -1.599 3.068 -1.521; O 1.458 -0.739 -1.095; O 1.321 1.101 0.870; H 1.262 1.198 1.838; H 2.232 -0.150 -1.140; H -1.264 -1.122 -1.828; H -0.215 1.180 -2.225; H 1.213 -0.937 -2.016; H 1.345 2.007 0.509", "forms_compared_with_outer_waters": {"about": "Each is from its own search, and as DFT left it. Their free energies are by ωB97M-V and the learned potential's vibrations, and are unsure by about 10 kJ/mol. ", "forms": [{"form": "[Co(C₂H₇NO)₂(H₂O)₂]³⁺", "spin": "singlet", "shape": "octahedral", "donors": {"amine N of C₂H₇NO": 2, "alcohol OH of C₂H₇NO": 2, "H₂O": 2}, "the_ligands'_movable_protons_are_on": {"alcohol O, bound to the centre": 2}, "free_energy_kJ_per_mol": 0}, {"form": "[Co(C₂H₇NO)₂(H₂O)₃]³⁺", "spin": "singlet", "shape": "octahedral", "donors": {"amine N of C₂H₇NO": 2, "alcohol OH of C₂H₇NO": 1, "H₂O": 3}, "the_ligands'_movable_protons_are_on": {"alcohol O, bound to the centre": 1, "alcohol O": 1}, "free_energy_kJ_per_mol": 46}, {"form": "[Co(C₂H₇NO)₂(H₂O)₄]³⁺", "spin": "singlet", "shape": "octahedral", "donors": {"amine N of C₂H₇NO": 2, "H₂O": 4}, "the_ligands'_movable_protons_are_on": {"alcohol O": 2}, "free_energy_kJ_per_mol": 54}]}, "its_clusters_with_outer_waters": [{"hydrogen_bonds_given_to_the_outer_waters": 9, "hydrogen_bonds_taken_from_them": 0, "ωB97M-V_charge_on_them_e": 0.71, "B3LYP-D4_bonds_to_the_centre_Å": {"alcohol OH of C₂H₇NO": [1.927, 1.957], "amine N of C₂H₇NO": [1.928, 1.934], "H₂O": [1.921, 1.933]}, "ωB97M-V_chemical_potential_less_that_with_no_outer_waters_kJ_per_mol": -89.4}], "the_first_cluster's_B3LYP-D4_atoms_Å": "Co 0.000 0.000 0.000; N -0.293 -1.355 1.340; C -1.391 -2.251 0.908; C -1.265 -2.425 -0.588; O -1.132 -1.086 -1.119; H 0.578 -1.895 1.457; H -0.519 -0.904 2.242; H -1.326 -3.218 1.427; H -2.350 -1.779 1.163; H -0.369 -3.009 -0.850; H -2.154 -2.897 -1.029; N -1.541 1.004 0.597; C -1.490 2.362 0.002; C -1.007 2.219 -1.424; O 0.185 1.410 -1.345; H -1.548 1.042 1.626; H -2.390 0.514 0.298; H -2.480 2.838 0.041; H -0.784 2.963 0.589; H -1.755 1.709 -2.052; H -0.758 3.193 -1.867; O 1.602 -0.900 -0.599; O 1.078 1.032 1.209; H 1.777 0.479 1.676; H 2.368 -0.280 -0.770; H -0.904 -1.122 -2.116; H 0.530 1.176 -2.260; H 1.591 -1.534 -1.353; H 1.566 1.764 0.750; O 1.433 0.669 4.651; H 1.723 1.576 4.827; H 2.047 0.333 3.960; O 5.030 -0.815 0.811; H 5.988 -0.872 0.945; H 4.750 -1.686 0.438; O 3.695 0.677 -1.013; H 3.429 1.559 -0.675; H 4.308 0.278 -0.350; O 3.917 -3.129 -0.242; H 3.447 -2.997 -1.100; H 4.465 -3.919 -0.359; O 3.497 -0.229 -3.536; H 3.739 0.166 -2.660; H 4.242 -0.067 -4.134; O 2.448 -2.556 -2.532; H 2.872 -1.841 -3.064; H 2.093 -3.200 -3.162; O 2.853 -0.427 2.513; H 2.572 -1.368 2.398; H 3.722 -0.398 2.057; O -0.652 -1.236 -3.633; H -0.020 -0.497 -3.817; H -0.156 -2.048 -3.820; O 1.053 0.853 -3.761; H 0.986 1.570 -4.409; H 1.990 0.523 -3.788; O 2.547 2.981 0.034; H 3.021 3.580 0.633; H 2.079 3.555 -0.592; O 2.119 -2.977 1.841; H 2.202 -3.723 2.453; H 2.760 -3.147 1.108; O -1.071 0.445 3.510; H -1.688 0.189 4.212; H -0.200 0.577 3.960"}], "run_times": ["a search by a learned potential (OrbMol-v2, with a cheap continuum), with single points and forces by B3LYP-D4 in C-PCM water in PySCF, 2 runs (27 to 30 atoms): 528 to 1,478 s each on 8 vCPUs (AMD EPYC, Intel Xeon).", "relaxation of the likeliest forms by B3LYP-D4 in C-PCM water, in PySCF, 2 runs (27 atoms): 668 to 772 s each on 8 vCPUs (AMD EPYC, Intel Xeon).", "a search by a learned potential (OrbMol-v2, with a cheap continuum and a closed-shell stand-in for the centre), with single points and forces by B3LYP-D4 in C-PCM water in PySCF (27 atoms): 1,047 s on 8 vCPUs (AMD EPYC).", "relaxation of the likeliest forms by B3LYP-D4 in C-PCM water, in PySCF, 4 runs (30 to 35 atoms): 1,064 to 2,859 s each on 16 vCPUs (AMD EPYC, Intel Xeon).", "a search by a learned potential (OrbMol-v2, with a cheap continuum), with single points by B3LYP-D4 in C-PCM water in PySCF, 2 runs (3 to 11 atoms): 18 to 53 s each on 8 vCPUs (AMD EPYC).", "relaxation of the likeliest forms by B3LYP-D4 in C-PCM water, in PySCF, 2 runs (3 to 11 atoms): 17 to 141 s each on 4 vCPUs (AMD EPYC, Intel Xeon).", "vibrations by B3LYP-D4 in C-PCM water, in PySCF, 2 runs (3 to 11 atoms): 5 to 93 s each on 4 vCPUs (AMD EPYC).", "def2-TZVPD single points in PySCF, in four functionals in SMD water, and in ωB97M-V also in C-PCM and a vacuum, 12 runs (3 to 29 atoms): 11 to 1,837 s each on 4 vCPUs (AMD EPYC, Intel Xeon).", "vibrations by B3LYP-D4 in C-PCM water, in PySCF, 6 runs (24 to 32 atoms): 573 to 1,511 s each on 16 vCPUs (AMD EPYC).", "a search of outer waters by a learned potential (OrbMol-v2, with a cheap continuum), 8 runs (47 to 71 atoms): 714 to 1,875 s each on 32 vCPUs (AMD EPYC).", "relaxation with outer waters by B3LYP-D4 in C-PCM water, in PySCF, 6 runs (47 to 65 atoms): 538 to 2,024 s each on 16 vCPUs (AMD EPYC, Intel Xeon).", "def2-TZVPD single points in PySCF, in three functionals in SMD water, 5 runs (60 to 71 atoms): 972 to 2,222 s each on 32 vCPUs (AMD EPYC, Intel Xeon).", "vibrations with outer waters by B3LYP-D4 in C-PCM water, in PySCF, 9 runs (47 to 65 atoms): 1,372 to 3,241 s each on 32 vCPUs (AMD EPYC, Intel Xeon).", "def2-TZVPD single points in PySCF, in three functionals in SMD water, 3 runs (47 atoms): 525 to 558 s each on 16 vCPUs (AMD EPYC, Intel Xeon).", "a search by a learned potential (OrbMol-v2, with a cheap continuum), with single points and forces by B3LYP-D4 in C-PCM water in PySCF, 2 runs (35 atoms): 1,156 to 3,131 s each on 16 vCPUs (AMD EPYC).", "a search by a learned potential (OrbMol-v2, with a cheap continuum and a closed-shell stand-in for the centre), with single points and forces by B3LYP-D4 in C-PCM water in PySCF (35 atoms): 2,106 s on 16 vCPUs (AMD EPYC).", "def2-TZVPD single points in PySCF, in four functionals in SMD water, and in ωB97M-V also in C-PCM and a vacuum, 10 runs (32 to 35 atoms): 851 to 1,952 s each on 8 vCPUs (AMD EPYC, Intel Xeon).", "vibrations by B3LYP-D4 in C-PCM water, in PySCF, 2 runs (32 to 35 atoms): 1,104 to 1,279 s each on 32 vCPUs (AMD EPYC).", "relaxation with outer waters by B3LYP-D4 in C-PCM water, in PySCF, 2 runs (68 to 71 atoms): 1,624 to 1,700 s each on 32 vCPUs (AMD EPYC)."]}